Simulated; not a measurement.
{"formula": "SrZnPF", "space_group": "P4/nmm", "property": "quasiparticle band gap", "method": {"name": "G₀W₀ from r²SCAN with the DFT code's correction for the incomplete basis and the self-energy's off-diagonal terms, without phonons or spin–orbit coupling, but for the values that name the coupling", "program": "The DFT code, with the basis correction and the off-diagonal terms from", "known_error": "In our tests on 8 compounds of Zn, G₀W₀ from r²SCAN with the basis correction and the self-energy's diagonal alone missed 4 measured band gaps by 0.3 eV on average (by 11% in the median) and by 0.6 at worst, and was too wide in 3 and too narrow in 1. It lay from 0.13 eV below to 1.20 eV above the 4 measured optical gaps, which excitons can lower, and differed from them by 18% in the median. Spin–orbit coupling was included in those tests. This record also has the off-diagonal terms, which usually narrow the gaps of Zn's oxides. With them and with spin–orbit coupling, in 3 compounds of Zn, G₀W₀ from r²SCAN missed 3 measured band gaps by 0.2 eV on average (by 9% in the median) and by 0.3 at worst, and was too wide in 2 and too narrow in 1."}, "notes": ["For the gap with spin–orbit coupling, each band edge is moved as the coupling moves it in r²SCAN.", "Excitons absorb light below this gap: in our calculations on halides by 0.1 eV in a network with a narrow gap, as in PbI₂, and by 0.5 to 2.3 eV where the gap is wide or the complexes are separate, as in NaCl, LiF and Cs₂TiBr₆."], "caution": "Some of these results are doubtful; see the notes after them.", "structure": {"origin_choice": 2, "cell": {"a": 4.013, "c": 9.014}, "sites": [["Sr", "2c", 0.25, 0.25, 0.3412], ["Zn", "2a", 0.75, 0.25, 0], ["P", "2c", 0.25, 0.25, 0.8392], ["F", "2b", 0.75, 0.25, 0.5]], "relaxed_in": "r²SCAN", "starting_structure": "a measured one from the Crystallography Open Database"}, "values": {"band_gap_eV": 2.11, "gap_type": "direct, or nearly so", "valence_top_at": "Γ", "conduction_bottom_at": "Γ", "least_direct_gap_eV": 2.11, "numerical_error_eV": 0.25, "quasiparticle_weight_at_valence_top": 0.77, "quasiparticle_weight_at_conduction_bottom": 0.8, "gap_between_the_same_states_in_r²SCAN_eV": 1.18, "gap_between_the_same_states_with_bare_exchange_eV": 7.0, "band_gap_with_spin_orbit_eV": 2.09, "least_direct_gap_with_spin_orbit_eV": 2.09}, "ground_state": {"method": "r²SCAN", "program": "dft", "energy_above_hull_meV_per_atom": 0, "band_gap_eV": 1.19, "magnetic_order": "none"}, "notes_on_the_results": {"notes": ["Other k-points, in another valley or along a flat band, lie so near an edge in energy that whether the gap is direct is too close to tell. Taken at face value, the valence band is 0.01 eV lower at Z than at Γ.", "On 75 k-points, with the screening and the empty bands cut off at 100 eV, G₀W₀'s gap is an unconverged 2.01 eV between the two states that form the edges with the basis correction, but before the bands mix. Extrapolating the mesh, from 50 and 75 points, changes that by +0.02 eV. The DFT code's own correction for the incomplete basis, taken from two further runs on that finer mesh, one without it and one with it and with the program's own choice of bands and screening cutoff, changes it by +0.11 eV. The self-energy's off-diagonal terms, which let the bands mix, are from one more run on that mesh, and change the gap by −0.03 eV. The numerical error is about ±0.25 eV, mostly from the basis. The basis's share of that error isn't measured for this crystal, but is taken as 40% of the correction, and at least 0.25 eV. That of the mixing isn't estimated, and is left out.", "Where r²SCAN mixes Zn's filled 3d levels into the valence top, the off-diagonal terms can undo part of that and raise the top, though no second code has checked by how much.", "The weights Z, the gaps between the same states and any remark on the bands' order are for the states before they mix.", "The compact d levels of Zn converge very slowly with the basis in GW, so where they form a band edge, the gap rests on the DFT code's correction for that basis, and may be off by a few tenths of an eV. Its accuracy isn't established for Zn, where the error may be larger.", "Spin–orbit coupling changes r²SCAN's gap by under 0.02 eV.", "The quasiparticle equation is linearised, but for the off-diagonal terms' effect, which is the difference between its roots with and without them. The weights Z are from the runs without the basis correction.", "The DFT code gives the quasiparticle levels and their correction for the basis, and our own scripts extrapolate them in k-points and interpolate them onto a denser mesh of k-points."]}, "run_times": {"this_property": ["G₀W₀@r²SCAN quasiparticle energies with their ground state, 2 runs (8 atoms, 364 bands, 100 eV screening cutoff): 24 s (50 k-points) and 26 s (75 k-points) on 4 vCPUs (AMD EPYC).", "r²SCAN single point with band energies (8 atoms, 64 k-points, bands at 16 k-points): 7 s on 4 vCPUs (AMD EPYC).", "G₀W₀@r²SCAN quasiparticle energies without the basis correction, with their ground state (8 atoms, 75 k-points, 364 bands, 100 eV screening cutoff): 1.7 min on 4 vCPUs (Intel Xeon).", "G₀W₀@r²SCAN quasiparticle energies with the basis correction, with their ground state (8 atoms, 75 k-points, 226 bands, 100 eV screening cutoff): 80 s on 4 vCPUs (Intel Xeon).", "G₀W₀@r²SCAN quasiparticle energies with the basis correction and off-diagonal terms, with their ground state (8 atoms, 75 k-points, 226 bands, 100 eV screening cutoff): 72 s on 4 vCPUs (Intel Xeon).", "r²SCAN+SOC single point with band energies (8 atoms, 64 k-points, with a search for the band edges over many further k-points): 9 s on 16 vCPUs (AMD EPYC).", "Together these used 23 vCPU-minutes."]}}